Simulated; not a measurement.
{"formula": "MgCd2ZnSe4", "space_group": "I-4", "property": "point defect", "of": {"defect": "Zn on Mg's site"}, "method": {"name": "HSE06 supercell at one k-point, with the atoms held where r²SCAN+rVV10 left them after a search in PBEsol, and corrected for its size", "program": "VASP 6.6.1, with our DFT code for the band gap and the permittivities, and pydefect 0.10.1 for the correction", "known_error": "This sort of defect wasn't checked systematically, but donors' levels deeper than 0.1 eV were 0.3 eV from measured ones on average, and anion vacancies' 0.5 eV."}, "notes": ["Charges from +2 to −2 were calculated, in a supercell of 48 atoms whose images lie 11.1 Å apart. There, at one mean-value k-point, away from Γ, VASP relaxed 15 defect structures with PBEsol, and then, with r²SCAN+rVV10, the best at each charge that the defect held. A relaxation stops, often at its first step in the second functional, once it is predicted to gain under 4 meV more in the first or 8 meV in the second, and that gain is counted. One that runs out of steps may have up to 50 meV left. The size correction (after Kumagai and Oba) uses a static permittivity of 8.8.", "VASP then ran HSE06 on one of the defect's structures and on the perfect cell, with the atoms held. Those are the states that were stable in r²SCAN or might become so, and the hybrid hasn't tested any other charge. The valence-band top is the perfect cell's highest level, moved by r²SCAN's step from its k-point to the true top, and the gap of 2.2 eV is HSE06's by our DFT code.", "An electron that might trap itself beside it wasn't sought. Only the nearest neighbours are listed, so longer bonds may be left out.", "The remaining notes are on the crystal's structure and ground state.", "The gap in r²SCAN+rVV10 is typically 20 to 30% too narrow, by our tests."], "structure": {"cell": {"a": 5.946, "c": 11.843}, "sites": [["Mg", "2a", 0, 0, 0], ["Cd", "2b", 0, 0, 0.5], ["Cd", "2c", 0, 0.5, 0.25], ["Zn", "2d", 0, 0.5, 0.75], ["Se", "8g", 0.2299, 0.2579, 0.8716]], "relaxed_in": "r²SCAN+rVV10", "starting_structure": "a calculated one from the Open Quantum Materials Database"}, "values": {"host_band_gap_eV": 2.23, "stable_charges": [0], "transition_levels": []}, "ground_state": {"method": "r²SCAN+rVV10", "program": "our DFT code", "energy_above_hull_meV_per_atom": 12, "magnetic_order": "none"}, "notes_on_the_results": {"notes": ["The defect is neutral at every Fermi level, with no level found in the gap. No positive state was found to be stable in the gap. No negative state was found to be stable in the gap.", "Counting from the valence-band top, the study from r²SCAN+rVV10's energies, in the same gap, has no level in the gap.", "At a charge of 0, it has 4 Se at 2.45 Å, where Mg had 4 Se at 2.56 Å."]}, "run_times": {"this_property": ["Our DFT code, r²SCAN single point, 2 runs (8 atoms): 6 s (4×4×4 k-mesh) and 14 s (200 k-points) on 4 vCPUs.", "Our DFT code, r²SCAN single point with band energies, 3 runs (8 atoms): from 11 s (4×4×4 k-mesh, bands at 62 k-points) to 14 s (5×5×5 k-mesh, bands at 4 k-points) on 4 vCPUs, summing to 39 s.", "Our DFT code, HSE06 single point (8 atoms, 4×4×4 k-mesh): 39 s on 16 vCPUs (AMD EPYC).", "Our DFT code, r²SCAN DFPT Γ-point phonons, permittivity and Born charges with their ground state (8 atoms, 75 k-points, further k-points of its own for the field's response): 43 s on 16 vCPUs (AMD EPYC).", "pydefect, finite-size charge corrections, 14 runs: 2 to 3 s each on 4 vCPUs (AMD EPYC), summing to 30 s.", "Its runs, timed or not, include those on the perfect crystal, and the semilocal search for the defect's structures."]}}